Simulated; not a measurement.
{"material": "amorphous SiO₂/largely crystalline HfO₂ with an oxide layer of 75% Te and 25% Sr", "family": "dipole layers between amorphous silica and largely crystalline hafnia", "design": {"dopant": "Sr", "codopant": "Te", "share": 75}, "added_cations_1e14_per_cm2": {"Sr": 1.81, "Te": 5.44}, "method": "Learned potentials made this structure. NEP89 quenched the two films, and PET-MAD relaxed them, and then, with every mass set to 25 u, melted the middle of the stack at 5000 K, held it at 3200 K for 4.5 ps, cooled it to 1400 K in 9 ps and then to 100 K, and relaxed it. r²SCAN at 500 eV (PAW, Γ point, dipole correction) then relaxed it for up to 12 steps, towards 0.12 eV/Å. Atoms tagged 0 stayed where the potentials put them, and those tagged 2 moved as one body. The undoped stacks' and crystalline oxides' values were calculated beforehand in the DFT code, with the same PAW files. A threshold shift is the vacuum step of a blank, which is the same stack with a layer of HfO₂, less this stack's.", "check_against_measurements": "This method missed its check: for six elements, differences between mean shifts were 0.32 V off, where 0.25 was allowed and predicting no change gives 0.44. That supports a large change's direction, and not its size. The other quantities are unchecked. Measured with Sr alone, in other stacks: the most negative of five caps of unknown dose (Kirsch et al., Applied Physics Letters, 2008), whose shifts were 0.25 to 0.6 V in size (Sivasubramani et al., VLSI Symposium 2007). No measured shift was compared for Te.", "limits": "There is no silicon channel, gate metal or fixed charge, and the layer was put at the interface by hand. The potentials have no explicit long-range electrostatics. PET-MAD's energies favour large dipoles more than r²SCAN's do, so it probably exaggerates differences between layers. The slab's free faces can set its gap. The melt's height is fixed by an assumed volume for each oxide, which the added thickness mostly repeats.", "note": "This is one small glass. Its step scatters from glass to glass by 0.6 to 1.2 V, depending on the layer, so only the mean of many is a prediction. A state's shares are as the DFT code divides it among the atoms, and another division would give other shares.", "zero_of_the_shifts": "The blank only adds HfO₂ to HfO₂, which should shift nothing, yet its vacuum step lies 0.26 ± 0.05 V from that of the stack with no layer, for an unknown cause. So the zero of these shifts is unsure by about that much, and those from the blank were mostly more negative than the measured ones.", "threshold_shift_of_all_cells_V": {"mean": -0.873, "standard_error": 0.079, "cells": 127, "mean_from_the_stack_with_no_layer": -0.61}, "r2SCAN": {"vacuum_step_hafnia_less_silica_eV": -1.56, "slab_gap_eV": 3.589, "highest_filled_state_shares": {"O": 0.93, "Si": 0.0, "Hf": 0.05, "Te": 0.02, "Sr": 0.0}, "lowest_empty_state_shares": {"O": 0.46, "Si": 0.0, "Hf": 0.12, "Te": 0.41, "Sr": 0.01}, "threshold_shift_V": -0.032, "largest_force_left_eV_per_angstrom": 0.119, "dopants": {"Sr": {"effective_coordination_number": 4.7, "oxygen_bond_angstrom": 2.458, "share_of_its_oxygens_on_Si": 0.75, "share_of_its_oxygens_on_Hf": 0.0}, "Te": {"effective_coordination_number": 3.39, "oxygen_bond_angstrom": 1.929, "share_of_its_oxygens_on_Si": 0.35, "share_of_its_oxygens_on_Hf": 0.5}}, "Si_O_Si_bridges": 43, "oxygens_on_one_Si": 10, "O_O_bonds": 0}, "structure_from_the_learned_potentials": {"cell_angstrom": [10.5, 10.5, 30.0], "elements": "O O O Si O Si O Si O O O Si Si O Si O Si O O Si O O O Si Si O O O Si Si O Si O Si O Si O Si O Si O O Si O Si O O O O Si O O O O O O O O O O Si O Si O Si O O O O O Si O O O O O Hf O Hf Hf Hf Hf O O O O Hf O O Hf O O Hf O O Hf O O Hf O O O Hf O O O O Hf O Hf Hf O O O Hf O Hf O Hf O Hf O O Hf O O O O O O O O O O Hf Hf O Hf O Hf O O Hf O O O Te O Sr O Te O O Te O Sr O O O O Te O O Te Te O", "tags": "0001011001011100000101101101110001101010100110110100101011000011010100011111211122112121222222122211211121212212221112121112222121121121221221121111111111111111111111", "positions_angstrom": [[5.747, 2.725, 7.688], [1.735, 3.892, 5.719], [0.318, 4.396, 7.866], [6.04, 3.361, 9.124], [6.294, 5.914, 7.548], [4.97, 2.308, 11.643], [2.316, 4.285, 9.779], [0.259, 4.372, 6.238], [9.318, 0.576, 5.458], [5.521, 5.981, 13.959], [5.131, 6.697, 5.452], [9.292, 6.45, 13.104], [0.832, 4.881, 9.333], [5.65, 1.883, 13.016], [8.843, 1.992, 6.118], [10.344, 5.91, 5.835], [7.461, 5.685, 8.65], [9.013, 8.357, 6.097], [1.593, 8.544, 7.822], [6.75, 8.016, 10.594], [6.5, 4.325, 5.497], [5.579, 8.848, 9.845], [9.603, 10.188, 12.18], [5.953, 2.95, 6.099], [1.437, 8.067, 9.352], [6.231, 7.812, 12.109], [3.918, 0.04, 8.684], [10.286, 4.308, 10.432], [9.576, 8.879, 11.194], [4.188, 8.945, 9.038], [9.634, 3.344, 5.628], [9.035, 6.769, 6.299], [1.346, 0.962, 8.49], [2.386, 1.566, 12.687], [4.536, 3.934, 11.864], [6.416, 5.857, 5.919], [0.332, 8.913, 10.16], [2.049, 9.017, 6.339], [5.918, 2.27, 10.313], [10.226, 0.905, 8.521], [7.059, 6.547, 9.958], [4.352, 7.884, 7.791], [3.193, 3.701, 6.447], [1.04, 6.494, 9.399], [6.412, 7.231, 13.647], [0.735, 9.336, 5.482], [2.942, 8.352, 9.945], [3.543, 1.554, 11.481], [9.304, 1.963, 7.687], [9.659, 3.904, 11.877], [8.743, 6.346, 7.872], [9.842, 10.011, 7.794], [9.782, 7.514, 12.001], [4.4, 3.028, 5.534], [7.813, 10.485, 19.375], [3.531, 5.275, 6.928], [4.929, 4.512, 9.371], [4.35, 1.662, 16.039], [7.236, 1.981, 5.783], [2.794, 10.474, 6.446], [9.833, 9.723, 6.194], [7.792, 6.409, 5.344], [9.969, 1.148, 11.563], [1.988, 0.159, 17.596], [3.943, 6.858, 6.554], [9.688, 0.975, 9.998], [7.516, 4.09, 8.967], [8.122, 8.867, 10.479], [2.828, 7.73, 5.741], [3.059, 2.506, 7.569], [2.815, 0.906, 7.799], [9.011, 2.422, 11.931], [4.016, 8.428, 19.089], [0.244, 3.725, 13.083], [5.829, 8.147, 21.017], [0.786, 7.777, 18.78], [0.553, 5.644, 24.226], [5.842, 2.765, 20.99], [7.442, 1.609, 20.567], [0.752, 1.512, 20.595], [2.304, 8.308, 23.121], [7.552, 5.645, 24.226], [9.326, 7.694, 20.569], [8.149, 2.407, 18.7], [7.554, 6.897, 22.642], [2.283, 5.579, 12.262], [9.302, 8.308, 23.124], [5.627, 5.632, 20.885], [7.551, 4.173, 22.838], [5.8, 3.057, 23.128], [0.552, 9.423, 22.838], [9.301, 4.497, 24.653], [7.554, 0.392, 24.232], [7.55, 1.646, 22.65], [9.301, 5.834, 17.97], [0.552, 0.391, 24.232], [5.807, 9.745, 24.653], [2.302, 4.495, 24.655], [2.597, 4.146, 19.133], [2.402, 2.858, 20.81], [7.555, 9.426, 22.834], [4.21, 2.79, 18.851], [9.322, 4.15, 19.048], [8.028, 7.052, 13.87], [5.797, 1.689, 24.604], [8.038, 7.499, 16.499], [2.301, 6.937, 24.593], [0.633, 6.571, 20.494], [5.802, 6.94, 24.595], [4.051, 5.644, 24.224], [9.459, 0.84, 18.218], [4.049, 4.171, 22.836], [9.3, 9.743, 24.656], [9.304, 1.687, 24.604], [2.12, 9.306, 19.181], [5.806, 0.24, 20.875], [4.128, 6.847, 20.515], [2.3, 1.685, 24.606], [9.173, 7.746, 18.296], [5.8, 4.499, 24.65], [6.008, 9.385, 19.318], [2.104, 3.261, 17.268], [2.513, 0.31, 20.504], [2.3, 3.054, 23.13], [0.552, 6.896, 22.64], [4.053, 6.897, 22.64], [2.305, 9.742, 24.651], [0.212, 2.439, 18.946], [9.305, 6.938, 24.598], [0.112, 10.394, 19.617], [2.162, 8.084, 20.968], [0.552, 1.644, 22.648], [5.593, 3.976, 16.73], [7.07, 4.882, 18.925], [9.3, 3.056, 23.129], [4.228, 1.472, 20.52], [4.049, 1.645, 22.648], [5.805, 8.308, 23.121], [9.088, 5.165, 20.724], [4.054, 0.392, 24.231], [4.057, 9.424, 22.837], [9.308, 2.402, 21.067], [7.402, 6.392, 20.608], [0.552, 4.171, 22.838], [0.079, 6.154, 14.042], [6.107, 8.506, 14.647], [1.702, 1.618, 16.362], [2.61, 2.98, 13.561], [4.746, 10.484, 14.285], [10.29, 1.573, 16.49], [5.879, 5.597, 17.656], [0.742, 4.9, 19.248], [6.398, 9.811, 17.06], [1.576, 4.817, 13.828], [0.994, 1.529, 11.849], [4.94, 3.786, 14.378], [9.28, 9.551, 17.251], [2.569, 0.349, 13.68], [8.709, 5.115, 12.345], [4.698, 0.43, 18.665], [5.399, 1.92, 17.552], [4.152, 5.564, 18.599], [7.196, 7.653, 18.979], [7.706, 9.193, 15.827], [3.714, 5.23, 10.716], [2.562, 5.587, 20.633]]}, "structure_after_r2SCAN": {"cell_angstrom": [10.5, 10.5, 30.0], "elements": "O O O Si O Si O Si O O O Si Si O Si O Si O O Si O O O Si Si O O O Si Si O Si O Si O Si O Si O Si O O Si O Si O O O O Si O O O O O O O O O O Si O Si O Si O O O O O Si O O O O O Hf O Hf Hf Hf Hf O O O O Hf O O Hf O O Hf O O Hf O O Hf O O O Hf O O O O Hf O Hf Hf O O O Hf O Hf O Hf O Hf O O Hf O O O O O O O O O O Hf Hf O Hf O Hf O O Hf O O O Te O Sr O Te O O Te O Sr O O O O Te O O Te Te O", "tags": "0001011001011100000101101101110001101010100110110100101011000011010100011111211122112121222222122211211121212212221112121112222121121121221221121111111111111111111111", "positions_angstrom": [[5.747, 2.725, 7.688], [1.735, 3.892, 5.719], [0.318, 4.396, 7.866], [6.04, 3.363, 9.127], [6.294, 5.914, 7.548], [5.026, 2.425, 11.699], [2.323, 4.293, 9.778], [0.259, 4.372, 6.238], [9.318, 0.576, 5.458], [5.487, 6.339, 14.186], [5.131, 6.697, 5.452], [9.296, 6.416, 13.11], [0.84, 4.877, 9.331], [5.717, 2.054, 13.078], [8.843, 1.992, 6.118], [10.344, 5.91, 5.835], [7.461, 5.685, 8.65], [9.013, 8.357, 6.097], [1.593, 8.544, 7.822], [6.779, 8.025, 10.613], [6.5, 4.325, 5.497], [5.551, 8.805, 9.894], [9.607, 10.163, 12.174], [5.953, 2.95, 6.099], [1.436, 8.063, 9.351], [6.409, 7.861, 12.175], [3.918, 0.04, 8.684], [10.288, 4.306, 10.423], [9.549, 8.871, 11.17], [4.186, 8.942, 9.047], [9.634, 3.344, 5.628], [9.035, 6.769, 6.299], [1.346, 0.962, 8.49], [2.502, 1.617, 12.769], [4.616, 4.068, 11.873], [6.416, 5.857, 5.919], [0.328, 8.888, 10.17], [2.049, 9.017, 6.339], [5.944, 2.313, 10.35], [10.226, 0.905, 8.521], [7.063, 6.55, 9.964], [4.352, 7.884, 7.791], [3.193, 3.701, 6.447], [1.039, 6.491, 9.381], [6.547, 7.42, 13.771], [0.735, 9.336, 5.482], [2.932, 8.358, 9.946], [3.6, 1.67, 11.519], [9.304, 1.963, 7.687], [9.712, 3.888, 11.884], [8.743, 6.346, 7.872], [9.842, 10.011, 7.794], [9.649, 7.497, 11.974], [4.4, 3.028, 5.534], [8.35, 10.882, 19.447], [3.531, 5.275, 6.928], [4.91, 4.497, 9.343], [4.839, 2.044, 16.12], [7.236, 1.981, 5.783], [2.794, 10.474, 6.446], [9.833, 9.723, 6.194], [7.792, 6.409, 5.344], [10.053, 1.121, 11.605], [2.494, 0.579, 17.694], [3.943, 6.858, 6.554], [9.785, 0.998, 10.028], [7.516, 4.09, 8.967], [8.124, 8.906, 10.4], [2.828, 7.73, 5.741], [3.059, 2.506, 7.569], [2.815, 0.906, 7.799], [9.097, 2.396, 11.974], [4.563, 8.845, 19.166], [0.357, 3.766, 13.025], [6.4, 8.544, 21.074], [1.335, 8.179, 18.846], [1.115, 6.047, 24.296], [6.401, 3.166, 21.055], [7.988, 2.008, 20.646], [1.299, 1.917, 20.658], [2.866, 8.711, 23.192], [8.114, 6.048, 24.296], [9.882, 8.09, 20.628], [8.681, 2.802, 18.793], [8.115, 7.3, 22.713], [2.345, 5.624, 12.205], [9.864, 8.711, 23.194], [6.184, 6.031, 20.955], [8.112, 4.576, 22.909], [6.361, 3.46, 23.198], [1.113, 9.826, 22.909], [9.863, 4.9, 24.724], [8.116, 0.795, 24.302], [8.112, 2.049, 22.721], [9.873, 6.236, 18.063], [1.114, 0.794, 24.303], [6.369, 10.148, 24.724], [2.864, 4.898, 24.726], [3.149, 4.56, 19.213], [2.953, 3.266, 20.876], [8.117, 9.828, 22.905], [4.772, 3.216, 18.916], [9.867, 4.547, 19.124], [8.087, 6.93, 14.004], [6.359, 2.092, 24.675], [8.599, 7.832, 16.509], [2.862, 7.34, 24.664], [1.177, 6.979, 20.56], [6.364, 7.343, 24.666], [4.613, 6.047, 24.294], [9.978, 1.216, 18.3], [4.611, 4.574, 22.906], [9.862, 10.146, 24.727], [9.866, 2.09, 24.675], [2.672, 9.704, 19.274], [6.341, 0.638, 20.941], [4.689, 7.245, 20.583], [2.861, 2.088, 24.677], [9.729, 8.148, 18.328], [6.361, 4.902, 24.72], [6.561, 9.783, 19.372], [2.622, 3.65, 17.355], [3.066, 0.721, 20.566], [2.862, 3.457, 23.201], [1.114, 7.299, 22.711], [4.614, 7.3, 22.711], [2.866, 10.145, 24.722], [0.737, 2.818, 19.009], [9.866, 7.341, 24.668], [0.646, 10.79, 19.693], [2.71, 8.49, 21.039], [1.114, 2.047, 22.719], [6.047, 4.381, 16.731], [7.58, 5.297, 18.913], [9.862, 3.459, 23.2], [4.783, 1.881, 20.586], [4.611, 2.048, 22.719], [6.367, 8.711, 23.192], [9.598, 5.548, 20.792], [4.616, 0.795, 24.302], [4.619, 9.827, 22.908], [9.868, 2.808, 21.136], [7.949, 6.803, 20.665], [1.114, 4.574, 22.909], [0.147, 6.178, 13.962], [6.518, 8.797, 14.68], [2.193, 2.014, 16.457], [2.694, 3.082, 13.575], [4.984, 10.69, 14.507], [10.797, 1.968, 16.561], [6.382, 5.987, 17.655], [1.283, 5.279, 19.363], [6.867, 10.088, 17.106], [1.654, 4.876, 13.779], [1.072, 1.434, 11.997], [5.104, 4.05, 14.424], [9.726, 9.96, 17.27], [2.81, 0.47, 13.808], [8.727, 5.06, 12.374], [5.277, 0.871, 18.722], [5.926, 2.355, 17.59], [4.698, 5.986, 18.656], [7.771, 8.066, 19.031], [8.156, 9.5, 15.862], [3.727, 5.267, 10.672], [3.12, 5.998, 20.7]]}, "run_times": ["melt and quench of 2 cells with the learned potential PET-MAD, 64 runs (166 atoms): 2,461 to 4,590 s each on 4 vCPUs (AMD EPYC, Intel Xeon).", "r²SCAN relaxation, 128 runs (166 atoms): 135 to 1,340 s each on 16 vCPUs (AMD EPYC, Intel Xeon).", "HSE06 single point, 3 runs (166 atoms): 553 to 999 s each on 16 vCPUs (AMD EPYC, Intel Xeon)."]}